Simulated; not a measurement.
{"formula": "Mg6GaAl", "space_group": "P4/mmm", "property": "relaxed structure and formation energy", "method": {"name": "r²SCAN", "program": "dft", "known_error": "On alloys and other crystals with few anions or none in our tests, it missed measured formation enthalpies by 0.05 eV per atom and volumes by 1.5% on average. Its competing phases and elements may have used any of our builds. Put on one zero, their energies agreed within 0.13 meV per atom in nine of ten, but about one magnetic run in fifty ended in another state."}, "notes": ["A learned potential took the relaxation's first steps, and DFT finished it. No distortion of lower symmetry was looked for, except any that an order of spins or orbitals brings, so the crystal may be unstable against one.", "The hull is built from a list of measured and predicted phases of these elements, in the same method. Most of those were relaxed by a learned potential and then loosely by DFT, which in a few left the potential's cell as it was.", "The states at the Fermi level are averaged over about 0.1 eV.", "A label such as Mg1 counts that element's sites, in the structure's order.", "The formation energy is relative to hcp Mg, α-Ga and fcc Al."], "caution": "Some of these results are doubtful; see the notes after them.", "structure": {"cell": {"a": 4.334, "c": 8.676}, "sites": [["Mg", "1a", 0, 0, 0], ["Mg", "1b", 0, 0, 0.5], ["Mg", "4i", 0, 0.5, 0.2486], ["Ga", "1c", 0.5, 0.5, 0], ["Al", "1d", 0.5, 0.5, 0.5]], "relaxed_in": "r²SCAN", "before_relaxation": {"source": "a calculated one from the Alexandria database", "space_group": "P4/mmm", "cell": {"a": 4.354, "c": 8.762}, "sites": [["Mg", "1a", 0, 0, 0], ["Mg", "1b", 0, 0, 0.5], ["Mg", "4i", 0, 0.5, 0.2495], ["Ga", "1c", 0.5, 0.5, 0], ["Al", "1d", 0.5, 0.5, 0.5]]}}, "values": {"formation_energy_eV_per_atom": -0.037, "energy_above_hull_meV_per_atom": 31, "cohesive_energy_eV_per_atom": 2.12, "band_gap_eV": 0.0, "states_at_fermi_level_per_eV_per_atom": 0.37, "unenhanced_sommerfeld_coefficient_mJ_per_K2_per_mol_of_atoms": 0.88, "density_g_per_cm3": 2.47, "volume_Å3_per_atom": 20.37, "magnetic_order": "none", "dimensions_of_bonding": 3, "is_polar": false, "nearest_neighbours_Å": {"Mg–Al": 3.06, "Mg–Ga": 3.06, "Mg–Mg": 3.06}, "neighbours": {"Mg1": "8 Mg at 3.06 Å and 4 Ga at 3.06 Å [cuboctahedron]", "Mg2": "4 Al at 3.06 Å and 8 Mg at 3.07 Å [cuboctahedron]", "Mg3": "8 Mg (6 at 3.06 and 2 at 3.07 Å), 2 Ga at 3.06 Å and 2 Al at 3.07 Å [cuboctahedron]", "Ga": "12 Mg at 3.06 Å [cuboctahedron]", "Al": "12 Mg (4 at 3.06 and 8 at 3.07 Å) [cuboctahedron]"}, "lowest_mixture_of_other_formulas": [{"formula": "Mg5Ga2", "space_group": "Ibam", "share_of_atoms": 0.438, "formation_energy_eV_per_atom": -0.142, "structure_is_from": "the Materials Project"}, {"formula": "Mg3Al2", "space_group": "P4_132", "share_of_atoms": 0.312, "formation_energy_eV_per_atom": -0.018, "structure_is_from": "OQMD"}, {"formula": "Mg", "share_of_atoms": 0.25}], "energy_above_that_mixture_meV_per_atom": 31}, "notes_on_the_results": {"notes": ["Learned potentials relaxed some other structures of this formula and put them higher, and DFT didn't calculate them, so one may still be lower. The nearest is in space group Amm2, and is estimated to lie about 25 meV per atom higher.", "The relaxed crystal is itself among the listed phases, one from Alexandria.", "No moments survive from a start with parallel spins."]}, "run_times": {"relaxation_and_ground_state": ["The learned potential PET-MAD, first guess at the structure, which DFT may not use (8 atoms): 10 s on 4 vCPUs (Intel Xeon).", "r²SCAN single point, 4 runs (8 atoms): from 7 s (192 k-points, light settings) to 12 s (512 k-points) on 4 vCPUs (Intel Xeon), summing to 40 s.", "r²SCAN relaxation (8 atoms, 216 k-points, 6 steps): 21 s on 4 vCPUs (Intel Xeon).", "r²SCAN relaxation (8 atoms, 512 k-points, 4 steps): 5 s on 16 vCPUs (Intel Xeon).", "r²SCAN single point with band energies (8 atoms, 294 k-points, bands at 144 k-points): 16 s on 4 vCPUs (Intel Xeon).", "Together these used 7.1 vCPU-minutes."]}}